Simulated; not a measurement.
{"formula": "MgNb2O6", "space_group": "Pbcn", "property": "point defect", "of": {"defect": "interstitial H"}, "method": {"name": "DD-RSH-CAM supercell at one k-point, with the atoms relaxed from where r²SCAN left them after a search in PBEsol, and corrected for its size, with r²SCAN's changes of energy in a larger supercell of 288 atoms", "program": "VASP 6.6.1, with our DFT code for the band gap and the permittivities, and pydefect 0.10.1 for the correction", "known_error": "This sort of defect wasn't checked systematically, but donors' levels deeper than 0.1 eV were 0.4 eV from measured ones on average, and anion vacancies' 0.2 eV; those tests had no larger supercell and no relaxation in the hybrid."}, "notes": ["Charges from +1 to −1 were calculated, in a supercell of 144 atoms whose images lie 11.4 Å apart. There, at one mean-value k-point, away from Γ, VASP relaxed 22 defect structures with PBEsol, and then, with r²SCAN, the best at each charge that the defect held. A relaxation stops, often at its first step in the second functional, once it is predicted to gain under 4 meV more in the first or 8 meV in the second, and that gain is counted. One that runs out of steps may have up to 50 meV left. The size correction (after Kumagai and Oba) uses a static permittivity of 14 to 32 by axis.", "Only its likeliest places were calculated, so a lower one may have been missed. Only the nearest neighbours are listed, so longer bonds may be left out.", "The remaining notes are on the crystal's structure and ground state.", "In a wide-gap oxide of Ti, V, Nb, Ta, Mo or W, the gap in r²SCAN is typically 0 to 15% below the measured edge of absorption, by our tests."], "values": {"host_band_gap_eV": 6.53, "stable_charges": [1, 0, -1], "transition_levels": [{"charges": "+1/0", "above_valence_band_eV": 4.71, "below_conduction_band_eV": 1.82}, {"charges": "0/-1", "above_valence_band_eV": 6.43, "below_conduction_band_eV": 0.1}], "capture_of_a_carrier": {"charge_before": 0, "captures": "hole", "zero_phonon_line_eV": 4.71, "relaxation_energy_eV": 1.07, "mean_phonon_energy_meV": 90, "huang_rhys_factor": 11.9, "classical_barrier_to_nonradiative_capture_eV": 3.09, "emission_peak_if_radiative_eV": 3.64, "emission_width_at_300_K_eV": 0.76}}, "structure": {"cell": {"a": 14.218, "b": 5.716, "c": 5.028}, "sites": [["Mg", "4c", 0, 0.1655, 0.25], ["Nb", "8d", 0.1597, 0.3161, 0.748], ["O", "8d", 0.0793, 0.1154, 0.5904], ["O", "8d", 0.0958, 0.3948, 0.0714], ["O", "8d", 0.2444, 0.375, 0.4202]], "relaxed_in": "r²SCAN", "starting_structure": "a measured one from the Crystallography Open Database"}, "ground_state": {"method": "r²SCAN", "program": "our DFT code", "energy_above_hull_meV_per_atom": 0, "magnetic_order": "none"}, "notes_on_the_results": {"notes": ["VASP then relaxed the perfect cell and three of the defect's structures in DD-RSH-CAM, on the same lattice. The perfect cell's atoms moved by up to 0.04 Å, which gained 0.93 eV, and the defect's structures were given the same moves beforehand. The valence-band top is the perfect cell's highest level, moved by r²SCAN's step from its k-point to the true top. The gap of 6.53 eV is DD-RSH-CAM's by our DFT code on r²SCAN's structure, plus the 0.18 eV by which relaxing widened it at the cell's k-point. DD-RSH-CAM's share of exact exchange falls from 100% at short range to 22% at long range, which is the inverse of the crystal's electronic permittivity, and is half way between at 0.3 Å. Where a band edge is made of d levels whose shell isn't full, DD-RSH-CAM's gap can be far too wide: by 1 to 3 eV in the monoxides from MnO to NiO (Liu et al., 2020, J. Phys.: Condens. Matter 32, 015502). In our tests it is 0.7 eV too wide in TiO₂, whose shell is empty, and in LiCoO₂, whose cobalt has no moment, it is 6.5 eV where HSE06 gives 4.2.", "With r²SCAN, VASP also relaxed the states that are stable or nearly so in a larger supercell, of 288 atoms whose images lie 15.2 Å apart, and corrected them likewise. That changed their energies by 0.00 eV at +1, −0.02 eV at 0 and +0.02 eV at −1. DD-RSH-CAM wasn't run in that cell, and its energies at those charges are given the same changes.", "As the Fermi level rises through the gap, the defect's charge goes from +1 to 0, then −1. (+1/0) lies 4.71 eV above the valence-band top and 1.82 eV below the conduction-band bottom. (0/−1) lies 6.43 eV above the valence-band top and 0.10 eV below the conduction-band bottom.", "Counting from the valence-band top, the study from r²SCAN's energies, in HSE06's gap of 5.2 eV, has (+1/0) at 4.21 eV; (0/−1) at 5.03 eV. That puts (+1/0) 0.99 eV and (0/−1) 0.17 eV below HSE06's conduction-band bottom.", "At a charge of +1, it has 1 O at 0.98 Å. At a charge of 0, with one unpaired electron and 87% of the atoms' spin on one Nb, it has 1 O at 0.98 Å. At a charge of −1, it has 1 Nb at 1.68 Å.", "The defect's own relaxation in DD-RSH-CAM gained 0.07 eV at +1, 0.16 eV at 0 and 0.06 eV at −1.", "From H₂ gas at 1000 K and 1 bar, whatever else that would form, H⁺ costs −3.64 eV with the Fermi level at the valence-band top.", "At a charge of 0 the defect can capture a hole from the valence-band top, which frees 4.71 eV. The atoms then move, by 1.6 amu^½ Å in mass-weighted distance, and give 1.07 eV to phonons, so the emission peaks at 3.64 eV. Of that relaxation, 0.27 eV is the correction for the cell's size, mostly for the ions' polarisation beyond it. The motion and its forces are only those within the cell. By the forces that set off that motion, the phonons' mean energy is 90 meV, and so the Huang–Rhys factor is 12. That makes the band 0.73 eV wide at half its height in the cold, and 0.76 eV at 300 K. The two states' parabolas cross 3.1 eV up, which is the classical barrier to capture without light. Any error in DD-RSH-CAM's gap passes into these energies. Stiff modes rule the phonons' mean energy, so the Huang–Rhys factor is a lower bound. This hybrid's light wasn't checked against measurement.", "The level (0/−1) lies so near the conduction-band bottom that the charge −1 may not be stable. In the study in r²SCAN, the last electron at a charge of −1 is bound hardly more deeply, if at all, than one that traps itself in the perfect crystal, which gains 0.65 eV with its self-interaction avoided. So it may belong or pass to the host, and that charge may not be stable."]}, "run_times": {"this_property": ["Our DFT code, r²SCAN DFPT permittivity and Born charges with their ground state (36 atoms, 24 k-points, further k-points of its own for the field's response): 18 s on 16 vCPUs (AMD EPYC).", "Our DFT code, RPA@r²SCAN dielectric matrix at one q-point with its ground state (36 atoms, 2 k-points, 1,705 empty bands, 150 eV screening cutoff): 54 s on 16 vCPUs (AMD EPYC).", "Our DFT code, DD-RSH-CAM single point (36 atoms, 18 k-points): 98 s on 16 vCPUs (AMD EPYC).", "Our DFT code, DD-RSH-CAM's screened stand-in single point with band energies (36 atoms, 18 k-points, bands at 6 k-points): 3.8 min on 16 vCPUs (AMD EPYC).", "Our DFT code, r²SCAN single point (36 atoms, 24 k-points): 10 s on 4 vCPUs (AMD EPYC 9R45).", "Our DFT code, HSE06 single point with band energies (36 atoms, 18 k-points, bands at 6 k-points): 3.7 min on 16 vCPUs (AMD EPYC).", "Our DFT code, r²SCAN single point with band energies (36 atoms, 50 k-points, bands at 4 k-points): 7 s on 16 vCPUs (AMD EPYC).", "Our DFT code, r²SCAN DFPT Γ-point phonons, permittivity and Born charges with their ground state (36 atoms, 24 k-points, further k-points of its own for the field's response): 1.8 min on 16 vCPUs (Intel Xeon).", "pydefect, finite-size charge corrections, 28 runs: 2 to 5 s each on 4 vCPUs, summing to 71 s.", "Its runs, timed or not, include those on the perfect crystal, and the semilocal search for the defect's structures."]}}